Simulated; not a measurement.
{"formula": "Hf3Rh", "space_group": "P4/mmm", "property": "optical response and colour of a metal", "method": {"name": "r²SCAN", "program": "dft", "known_error": "In our tests on 21 metals, its reflectance near 633 nm missed the measured one by 4 percentage points in the median, but by 19 to 28 in copper, TiN and AuAl₂, and in an earlier test by 38 in VN."}, "notes": ["The spectrum is that of independent particles, without local fields or spin–orbit coupling. The free electrons' damping isn't calculated, but taken as 0.1 eV. The transitions between bands are smeared by 0.1 eV, and their lifetimes, which would smooth peaks and dips, are left out.", "A reflectance is a flat surface's at normal incidence, and the colour is that of its mirror reflection in daylight. They and ε are means over polarisations. The film is free-standing and has that mean ε, and the sunlight is AM1.5G. The sphere is far smaller than the wavelength, and a value for a range is a mean over photon energy.", "The lowest plasmon is taken as the first energy at which ε₁ rises through zero with an ε₂ under 2, or under 5 if that zero is sharp. The strongest peak of energy loss can lie far higher. Over 8 eV ε₁ often grazes zero, so the plasmon can be many eV wide, and another zero could have counted. Its energy hasn't been tested against measurement."], "structure": {"cell": {"a": 3.265, "c": 7.331}, "sites": [["Hf", "1a", 0, 0, 0], ["Hf", "2h", 0.5, 0.5, 0.2802], ["Rh", "1b", 0, 0, 0.5]], "relaxed_in": "r²SCAN", "starting_structure": "a calculated one from the Alexandria database"}, "values": {"unscreened_plasma_energy_of_free_electrons_eV": 4.23, "least_unscreened_plasma_energy_over_polarisations_eV": 3.92, "polarisation_of_plasmon_and_onset": "across c", "lowest_plasmon_eV": 17.31, "interband_onset_eV": null, "reflectance_percent": {"450 nm": 50, "550 nm": 57, "633 nm": 57, "650 nm": 57}, "permittivity_at_633_nm": {"ε1": -1.1, "ε2": 23}, "interband_ε2": {"0.5 eV": 82, "0.75 eV": 58, "1 eV": 38, "1.25 eV": 24, "1.5 eV": 21, "2 eV": 23, "3 eV": 11, "5 eV": 10}, "plasmonic_quality_−ε1/ε2_at_633_nm": 0.05, "colour_CIELAB": {"L*": 80, "a*": -3, "b*": 6, "C*": 7}, "sunlight_absorbed_by_an_opaque_piece_percent": 40, "daylight_through_a_10_nm_film_percent": 22, "width_of_hyperbolic_range_eV": 0.0, "absorption_of_a_small_sphere_in_water_um2_per_um3": {"400 to 700 nm": 17, "700 to 1350 nm": 5.5}, "mean_interband_ε2_from_800_to_2500_nm": 42}, "ground_state": {"method": "r²SCAN", "program": "dft", "energy_above_hull_meV_per_atom": 30, "magnetic_order": "none"}, "notes_on_the_results": {"notes": ["The free electrons' plasma energy is 4.23 eV (4.4 across c and 3.9 along c). The plasmon is given for light polarised across c, where the crystal conducts best. That polarisation's ε₁ first rises through zero at 3.13 eV, but with an ε₂ of 9.8 that is too damped to count as a plasmon. The lowest zero that is sharp, or has little loss, is the plasmon at 17.31 eV.", "Up to 8 eV, the mean ε₂ of the transitions between bands has a local peak of 14 at 4.6 eV. For light polarised across c, the ε₂ of the transitions between bands is already over 1 at 0.3 eV, the lowest energy that is looked at, so no onset is given. A clear window, in which it stays under 1 just above the plasmon, is looked for only where the plasmon lies under 5 eV.", "At 633 nm, by axis, ε is −2.3 + 25i across c and 1.1 + 21i along c. Depending on the polarisation, it reflects 59% across c and 53% along c, a contrast of 5 points by the unrounded values.", "The absorption of a small sphere of it in water has no strong, clear peak between 0.5 and 5 eV, but rises to 53 μm² per μm³ by 5 eV. The sphere's plasmon needs ε₁ near −3.5 and a small ε₂.", "From 2.61 eV to 3.13 eV, ε₁ is negative for one polarisation and positive for another, and that is the widest of several such stretches. But to count as hyperbolic it has to be larger in size than ε₂ in both, and no such range is 0.05 eV wide. Within that stretch it comes nearest at 2.76 eV, where ε is −3.5 + 11i across c and 1.6 + 14i along c."]}, "run_times": {"this_property": ["r²SCAN single point with independent-particle optics (4 atoms, 726 k-points, 363-point k-mesh for the optics, 93 bands, k·p interpolation between the k-points): 41 s on 4 vCPUs (AMD EPYC)."]}}